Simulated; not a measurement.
{"formula": "Ag2CdSnTe4", "space_group": "I-42m", "property": "lattice thermal conductivity", "of": {"temperature_K": 600}, "method": {"name": "the phonons' Boltzmann equation with three-phonon, four-phonon and isotope scattering, and wave-like tunnelling between branches, on forces from r²SCAN+rVV10", "program": "The DFT code, phono3py 4.13 and FourPhonon 1.3, with our own scripts for the force constants", "known_error": "In our tests near 300 K, some in PBEsol, crystals that were too anharmonic for this method or had imaginary modes came out at 0.3 to 4 times the measured value."}, "notes": ["The crystal is taken as perfectly ordered, and any mixing of its elements on one kind of site, as in a solid solution, would usually lower the conductivity, and greatly if their masses differ widely.", "Wavevectors q are in the reciprocal axes of the conventional cell.", "The values leave out spin–orbit coupling.", "The remaining notes are on the crystal's structure and ground state.", "r²SCAN+rVV10 puts Cu's and Ag's filled d levels too high, so such a compound's gap is typically 0.6 to 1.1 eV too narrow, and can close.", "With spin–orbit coupling a gap in r²SCAN+rVV10 is usually too narrow, so it needn't be nearer the real one than the gap without."], "caution": "Some of these results are doubtful; see the notes after them.", "values": {"conductivity_W_per_m_K": null}, "structure": {"cell": {"a": 6.414, "c": 12.947}, "sites": [["Ag", "4d", 0, 0.5, 0.25], ["Cd", "2a", 0, 0, 0], ["Sn", "2b", 0, 0, 0.5], ["Te", "8i", 0.2458, 0.2458, 0.3713]], "relaxed_in": "r²SCAN+rVV10", "starting_structure": "a calculated one, made by putting other elements into a structure from the Materials Project or the Crystallography Open Database and relaxing it with the learned potential PET-OMat"}, "ground_state": {"method": "r²SCAN+rVV10", "program": "dft", "energy_above_hull_meV_per_atom": 26, "magnetic_order": "none"}, "notes_on_the_results": {"notes": ["The conductivity isn't settled, since in displacements as large as thermal motion's at 600 K the cubic forces are 34.0% of the harmonic ones, and we trust force constants of the lattice at rest only up to 30%. The fitted force constants give no imaginary phonon.", "Its phonons' widths are on average 13.5% of their frequencies, where we trust this perturbation theory only up to 8%. Without four-phonon scattering, whose calculated rates are unsure once they are so high, the mean width would be 7.2%. The solution itself came to 0.44 W/(m K), as a mean over directions. That and the figures below may be far off, and count as no values. In our tests, crystals that were too anharmonic mostly came out at 0.4 to 0.9 times their measured conductivities, but CuI at 4 times. The force constants were fitted to the forces in 140 randomly displaced supercells, without the long-range forces of Born charges, for which the crystal's gap in r²SCAN+rVV10 is too narrow.", "By direction, the solution came to 0.46 W/(m K) in the plane of a and b, and 0.39 along c.", "The heat capacity is 1.24 MJ/(m³ K). In displacements as large as classical thermal motion's, the cubic forces are 34% of the harmonic ones. The strongest bonds set that figure, which says little of a loosely held atom. Over all the modes, most of which carry little heat, the phonons' widths are on average 13.5% of their frequencies, and would be 7.2% without four-phonon scattering. Four-phonon collisions make 49% of the scattering of those that carry the heat.", "Half of the heat is carried by phonons below 22 cm⁻¹, and nine tenths below 76, in a spectrum that reaches 193 and whose widest gap runs from 150 to 175. Half is carried by free paths of over 5.3 nm, in modes that hold 1.3% of the heat capacity. Half is carried by phonons that are faster than 1.4 km/s, and half by those that live longer than 3.2 ps. These medians follow whichever modes still carry the heat, so more scattering can raise them.", "By frequency, in steps of 10 cm⁻¹ from zero, the shares of the heat are 15, 31, 13, 10, 6, 5, 6, 6 and 4%, with 4% above 90. By branch, counted from the lowest at each wavevector, the first 6 carry 25, 23, 9, 3, 4 and 7%, and the other 18 together 29%.", "These are the 8 modes with the largest shares of the heat on this mesh of 1,210 wavevectors, each with its number of equivalent wavevectors, its frequency, speed and lifetime, and their joint share: branch 1 at q = (1/11, 0, 1/5), ×8, 8 cm⁻¹, 1.1 km/s, 56 ps, 3.5%; branch 2 at q = (1/11, 0, 0), ×4, 8 cm⁻¹, 1.6 km/s, 46 ps, 3.5%; branch 1 at q = (1/11, 0, 0), ×4, 8 cm⁻¹, 1.6 km/s, 43 ps, 3.2%; branch 2 at q = (1/11, 0, 1/5), ×8, 12 cm⁻¹, 1.5 km/s, 22 ps, 2.7%; branch 3 at q = (0, 0, 1/5), ×2, 16 cm⁻¹, 3.0 km/s, 17 ps, 2.6%; branch 2 at q = (1/11, 1/11, 1/5), ×8, 11 cm⁻¹, 1.2 km/s, 34 ps, 2.3%; branch 2 at q = (1/11, 1/11, 0), ×4, 11 cm⁻¹, 1.7 km/s, 30 ps, 2.2%; branch 3 at q = (1/11, 0, 0), ×4, 14 cm⁻¹, 3.0 km/s, 8.1 ps, 2.1%. The modes nearest Γ also stand for the longer waves that the mesh misses, so their shares, and those of the lowest frequencies, depend on the mesh. The four-phonon rates are sampled at random, so the lifetime and share of a mode that is scattered mostly that way can be far off.", "It would be 102% higher without four-phonon scattering, the same with one isotope of each element, and 1% lower by relaxation times, which treat every collision as resisting the flow. The rise without four-phonon scattering is more than those collisions' share suggests, partly since it rests on modes with little other scattering, which are sampled coarsely. Tunnelling between modes gives 30% of it, or 0.13 W/(m K), which is left out of the shares of the heat above. Our own correction for the longest sound waves, which phono3py's mesh samples poorly, gives 8% of the conductivity. In grains of 100 nm, whose walls scatter every phonon, it is 0.39 W/(m K), or 89% as much. Of the heat in those grains, tunnelling aside, half is carried below 28 cm⁻¹ and nine tenths below 78, and the lowest three branches carry 50%. With the bulk crystal's tunnelling, the conductivity within such a grain is 0.42 W/(m K) along a, 0.42 along b and 0.34 along c. Tunnelling isn't calculated again for the mean values without four-phonon scattering, with one isotope of each element and in grains, but is held at 0.13 W/(m K).", "By the fitted force constants, the lowest optical mode at Γ is 23 cm⁻¹, moving the atoms mostly perpendicular to c, with 41% of its kinetic energy on Te, 32% on Ag and 21% on Cd; and the lowest mode of the waves that double the cell, at the zone-boundary point q = (0, 0, 1), is 14 cm⁻¹, with 64% of its kinetic energy on Ag and 36% on Te. Under 40 cm⁻¹ the fit can be off by tens of cm⁻¹, and can hide a weak instability.", "At 600 K its phonons are strongly damped. Heat then also shifts their frequencies, which is left out, and can change the value by a third or more.", "A separate calculation of its harmonic spectrum, by frozen waves, found no imaginary mode at its own wavevectors."]}, "run_times": {"this_property": ["Drawing of randomly displaced supercells: 1 s on 4 vCPUs (Intel Xeon).", "r²SCAN+rVV10 single point, 144 runs: from 10 s (24 atoms, 16 k-points) to 88 s (40 atoms, 16 k-points) on 16 vCPUs, summing to 74 min.", "phono3py and FourPhonon, phonon Boltzmann transport with three-phonon scattering and randomly sampled four-phonon processes, after a fit of force constants to given forces (8 atoms, 1,210 three-phonon q-points): 2.8 min on 16 vCPUs (Intel Xeon).", "Together these used 20 vCPU-hours."]}}